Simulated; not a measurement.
{"formula": "Sr6CaZr(BO3)6", "space_group": "R-3", "property": "point defect", "of": {"defect": "Li on Ca's site"}, "method": {"name": "HSE06 supercell at one k-point, with the atoms held where r²SCAN left them after a search in PBEsol, and corrected for its size", "program": "VASP 6.6.1, with our DFT code for the band gap and the permittivities, and pydefect 0.10.1 for the correction"}, "notes": ["Charges from +3 to −1 were calculated, in a supercell of 128 atoms whose images lie 12.3 Å apart. There, at one mean-value k-point, away from Γ, VASP relaxed 18 defect structures with PBEsol, and then, with r²SCAN, the best at each charge that the defect held. A relaxation stops, often at its first step in the second functional, once it is predicted to gain under 4 meV more in the first or 8 meV in the second, and that gain is counted. One that runs out of steps may have up to 50 meV left. The size correction (after Kumagai and Oba) uses a static permittivity of 11.7 to 12.0 by axis.", "The remaining notes are on the crystal's structure and ground state.", "The gap in r²SCAN is typically 20 to 30% too narrow, by our tests."], "caution": "Some of these results are doubtful; see the notes after them.", "structure": {"cell": {"a": 12.298, "c": 9.349}, "sites": [["Sr", "18f", 0.0365, 0.4664, 0.3133], ["Ca", "3a", 0, 0, 0], ["Zr", "3b", 0, 0, 0.5], ["B", "18f", 0.0598, 0.1968, 0.2371], ["O", "18f", 0.006, 0.264, 0.1906], ["O", "18f", 0.0353, 0.8673, 0.1531], ["O", "18f", 0.0449, 0.1601, 0.3819]], "relaxed_in": "r²SCAN", "starting_structure": "a calculated one from the Materials Cloud three-dimensional crystals database, as copied in the data set Massive Atomic Diversity"}, "values": {"stable_charges": null, "transition_levels": null}, "ground_state": {"method": "r²SCAN", "program": "our DFT code", "energy_above_hull_meV_per_atom": 0, "magnetic_order": "none"}, "notes_on_the_results": {"notes": ["VASP then ran HSE06 on four of the defect's structures and on the perfect cell, with the atoms held. Those are the states that were stable in r²SCAN or might become so, and the hybrid hasn't tested any other charge. The valence-band top is the perfect cell's highest level, moved by r²SCAN's step from its k-point to the true top, and the gap of 6.1 eV is HSE06's by our DFT code.", "Its levels in HSE06 aren't settled, since not every run finished soundly.", "Counting from the valence-band top, the study from r²SCAN's energies, in the same gap, has (+1/−1) at 0.90 eV.", "These further numbers aren't settled. By HSE06's own states, at +1, 0 and −1, (+1/−1) lies 1.04 eV above the valence-band top."], "on_the_method": {"known_error": "Only two deep acceptors' levels were checked, which were 0.06 and 0.13 eV deeper than measured."}}, "run_times": {"this_property": ["Our DFT code, r²SCAN single point (32 atoms, 3×3×3 k-mesh): 9 s on 4 vCPUs (Intel Xeon 6975P-C).", "Our DFT code, HSE06 single point with band energies (32 atoms, 3×3×3 k-mesh, bands at 1 k-point): 1.8 min on 16 vCPUs (AMD EPYC).", "Our DFT code, r²SCAN single point with band energies (32 atoms, 54 k-points, bands at 4 k-points): 10 s on 16 vCPUs (AMD EPYC).", "Our DFT code, r²SCAN DFPT Γ-point phonons, permittivity and Born charges with their ground state (32 atoms, 3×3×3 k-mesh, further k-points of its own for the field's response): 59 s on 16 vCPUs (AMD EPYC).", "pydefect, finite-size charge corrections, 19 runs: 2 to 3 s each on 4 vCPUs, summing to 48 s.", "Its runs, timed or not, include those on the perfect crystal, and the semilocal search for the defect's structures."]}}